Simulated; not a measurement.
{"formula": "CaSi7N10", "space_group": "Pc", "property": "Raman spectrum", "method": {"name": "harmonic modes at Γ, from force constants, Born charges and Raman tensors by perturbation theory in r²SCAN, with Placzek's formula for a powder's areas at 532 nm and 300 K, off resonance", "program": "The DFT code, with our own scripts for the modes, their symmetries and their areas", "known_error": "In our tests on 40 insulators, half of 110 measured Raman lines were met within 1.4%, and nine in ten within 7%; the line of largest area was the one that is measured strongest in 8 of 10 crystals (whose spectra we took from memory), and no efficiency was set against a measured one."}, "notes": ["Strongest means of largest area. Widths aren't calculated, and a narrow line may stand taller.", "Only a few kinds of bond are examined in naming a mode's motion, so it may also stretch others.", "Stability away from Γ wasn't calculated.", "The remaining notes are on the crystal's structure and ground state.", "The gap in r²SCAN is typically 20 to 30% too narrow, by our tests."], "caution": "Some of these results are doubtful; see the notes after them.", "values": {"lines_allowed_by_symmetry": 105, "strongest_line_cm-1": 161, "strongest_line_percent_of_area": 15, "strongest_line_efficiency_1e-9_per_cm_per_sr": 27, "total_efficiency_1e-9_per_cm_per_sr": 190, "lines": [{"frequency_cm-1": 58, "symmetry": "A′", "area_percent_of_strongest": 69, "kinetic_energy_and_motion": "Ca 85%"}, {"frequency_cm-1": 93, "symmetry": "A″", "area_percent_of_strongest": 30, "kinetic_energy_and_motion": "Ca 86%"}, {"frequency_cm-1": 111, "symmetry": "A″", "area_percent_of_strongest": 8, "kinetic_energy_and_motion": "Ca 83%"}, {"frequency_cm-1": 128, "symmetry": "A′", "area_percent_of_strongest": 7, "kinetic_energy_and_motion": "Ca 74%, N 17%"}, {"frequency_cm-1": 161, "symmetry": "A′", "area_percent_of_strongest": 100, "kinetic_energy_and_motion": "Ca 77%"}, {"frequency_cm-1": 177, "symmetry": "A″", "area_percent_of_strongest": 5, "kinetic_energy_and_motion": "N 52%, Si 34%"}, {"frequency_cm-1": 182, "symmetry": "A″", "area_percent_of_strongest": 1, "kinetic_energy_and_motion": "Ca 66%, N 20%"}, {"frequency_cm-1": 198, "symmetry": "A′", "area_percent_of_strongest": 13, "kinetic_energy_and_motion": "N 68%, Si 25%"}, {"frequency_cm-1": 205, "symmetry": "A″", "area_percent_of_strongest": 2, "kinetic_energy_and_motion": "N 42%, Si 37%, Ca 21%"}, {"frequency_cm-1": 211, "symmetry": "A′", "area_percent_of_strongest": 30, "kinetic_energy_and_motion": "Si 50%, N 44%"}, {"frequency_cm-1": 221, "symmetry": "A′", "area_percent_of_strongest": 80, "kinetic_energy_and_motion": "N 51%, Si 42%"}, {"frequency_cm-1": 228, "symmetry": "A′", "area_percent_of_strongest": 21, "kinetic_energy_and_motion": "N 69%, Si 27%"}, {"frequency_cm-1": 235, "symmetry": "A″", "area_percent_of_strongest": "<1", "kinetic_energy_and_motion": "N 79%, Si 20%"}, {"frequency_cm-1": 240, "symmetry": "A′", "area_percent_of_strongest": 9, "kinetic_energy_and_motion": "N 47%, Si 44%"}, {"frequency_cm-1": 254, "symmetry": "A″", "area_percent_of_strongest": 6, "kinetic_energy_and_motion": "N 54%, Si 43%"}, {"frequency_cm-1": 271, "symmetry": "A″", "area_percent_of_strongest": 4, "kinetic_energy_and_motion": "N 62%, Si 37%"}, {"frequency_cm-1": 275, "symmetry": "A′", "area_percent_of_strongest": 12, "kinetic_energy_and_motion": "N 58%, Si 41%"}, {"frequency_cm-1": 295, "symmetry": "A″", "area_percent_of_strongest": 2, "kinetic_energy_and_motion": "N 63%, Si 32%"}, {"frequency_cm-1": 298, "symmetry": "A′", "area_percent_of_strongest": 7, "kinetic_energy_and_motion": "Si 51%, N 47%"}, {"frequency_cm-1": 302, "symmetry": "A″", "area_percent_of_strongest": 2, "kinetic_energy_and_motion": "Si 54%, N 45%"}, {"frequency_cm-1": 315, "symmetry": "A″", "area_percent_of_strongest": 3, "kinetic_energy_and_motion": "Si 61%, N 39%"}, {"frequency_cm-1": 315, "symmetry": "A′", "area_percent_of_strongest": 9, "kinetic_energy_and_motion": "N 77%, Si 21%"}, {"frequency_cm-1": 333, "symmetry": "A″", "area_percent_of_strongest": "<1", "kinetic_energy_and_motion": "Si 53%, N 47%"}, {"frequency_cm-1": 336, "symmetry": "A′", "area_percent_of_strongest": 11, "kinetic_energy_and_motion": "Si 62%, N 38%"}, {"frequency_cm-1": 349, "symmetry": "A″", "area_percent_of_strongest": "<1", "kinetic_energy_and_motion": "N 54%, Si 46%"}, {"frequency_cm-1": 351, "symmetry": "A″", "area_percent_of_strongest": "<1", "kinetic_energy_and_motion": "Si 66%, N 34%"}, {"frequency_cm-1": 354, "symmetry": "A″", "area_percent_of_strongest": 2, "kinetic_energy_and_motion": "Si 59%, N 40%"}, {"frequency_cm-1": 359, "symmetry": "A′", "area_percent_of_strongest": 10, "kinetic_energy_and_motion": "Si 51%, N 48%"}, {"frequency_cm-1": 368, "symmetry": "A′", "area_percent_of_strongest": 2, "kinetic_energy_and_motion": "N 67%, Si 32%"}, {"frequency_cm-1": 371, "symmetry": "A″", "area_percent_of_strongest": 1, "kinetic_energy_and_motion": "N 58%, Si 41%"}, {"frequency_cm-1": 380, "symmetry": "A′", "area_percent_of_strongest": 1, "kinetic_energy_and_motion": "N 51%, Si 49%"}, {"frequency_cm-1": 385, "symmetry": "A″", "area_percent_of_strongest": "<1", "kinetic_energy_and_motion": "Si 55%, N 45%"}, {"frequency_cm-1": 391, "symmetry": "A′", "area_percent_of_strongest": 6, "kinetic_energy_and_motion": "Si 63%, N 37%"}, {"frequency_cm-1": 392, "symmetry": "A″", "area_percent_of_strongest": 3, "kinetic_energy_and_motion": "N 59%, Si 41%"}, {"frequency_cm-1": 401, "symmetry": "A′", "area_percent_of_strongest": 8, "kinetic_energy_and_motion": "N 66%, Si 33%"}, {"frequency_cm-1": 409, "symmetry": "A″", "area_percent_of_strongest": 1, "kinetic_energy_and_motion": "N 61%, Si 38%"}, {"frequency_cm-1": 410, "symmetry": "A′", "area_percent_of_strongest": 8, "kinetic_energy_and_motion": "Si 66%, N 34%"}, {"frequency_cm-1": 421, "symmetry": "A″", "area_percent_of_strongest": 2, "kinetic_energy_and_motion": "N 63%, Si 36%"}, {"frequency_cm-1": 425, "symmetry": "A″", "area_percent_of_strongest": 3, "kinetic_energy_and_motion": "N 59%, Si 40%"}, {"frequency_cm-1": 428, "symmetry": "A′", "area_percent_of_strongest": 10, "kinetic_energy_and_motion": "N 58%, Si 42%"}, {"frequency_cm-1": 430, "symmetry": "A″", "area_percent_of_strongest": 2, "kinetic_energy_and_motion": "Si 60%, N 40%"}, {"frequency_cm-1": 434, "symmetry": "A′", "area_percent_of_strongest": 4, "kinetic_energy_and_motion": "N 67%, Si 33%"}, {"frequency_cm-1": 443, "symmetry": "A′", "area_percent_of_strongest": 3, "kinetic_energy_and_motion": "N 54%, Si 46%"}, {"frequency_cm-1": 445, "symmetry": "A″", "area_percent_of_strongest": "<1", "kinetic_energy_and_motion": "N 60%, Si 40%"}, {"frequency_cm-1": 464, "symmetry": "A″", "area_percent_of_strongest": 3, "kinetic_energy_and_motion": "Si 56%, N 44%"}, {"frequency_cm-1": 471, "symmetry": "A′", "area_percent_of_strongest": 1, "kinetic_energy_and_motion": "Si 59%, N 41%"}, {"frequency_cm-1": 478, "symmetry": "A″", "area_percent_of_strongest": 5, "kinetic_energy_and_motion": "N 55%, Si 45%"}, {"frequency_cm-1": 484, "symmetry": "A′", "area_percent_of_strongest": 34, "kinetic_energy_and_motion": "N 61%, Si 38%"}, {"frequency_cm-1": 498, "symmetry": "A′", "area_percent_of_strongest": 10, "kinetic_energy_and_motion": "N 57%, Si 43%"}, {"frequency_cm-1": 501, "symmetry": "A″", "area_percent_of_strongest": 3, "kinetic_energy_and_motion": "N 60%, Si 40%"}, {"frequency_cm-1": 517, "symmetry": "A′", "area_percent_of_strongest": 2, "kinetic_energy_and_motion": "N 56%, Si 44%"}, {"frequency_cm-1": 538, "symmetry": "A″", "area_percent_of_strongest": "<1", "kinetic_energy_and_motion": "N 60%, Si 40%"}, {"frequency_cm-1": 540, "symmetry": "A′", "area_percent_of_strongest": 3, "kinetic_energy_and_motion": "Si 57%, N 43%"}, {"frequency_cm-1": 555, "symmetry": "A″", "area_percent_of_strongest": "<1", "kinetic_energy_and_motion": "Si 58%, N 42%"}, {"frequency_cm-1": 591, "symmetry": "A′", "area_percent_of_strongest": 5, "kinetic_energy_and_motion": "Si 68%, N 32%"}, {"frequency_cm-1": 606, "symmetry": "A″", "area_percent_of_strongest": 2, "kinetic_energy_and_motion": "Si 69%, N 31%"}, {"frequency_cm-1": 624, "symmetry": "A′", "area_percent_of_strongest": 11, "kinetic_energy_and_motion": "Si 56%, N 44%"}, {"frequency_cm-1": 633, "symmetry": "A″", "area_percent_of_strongest": 1, "kinetic_energy_and_motion": "Si 66%, N 34%"}, {"frequency_cm-1": 639, "symmetry": "A′", "area_percent_of_strongest": 19, "kinetic_energy_and_motion": "Si 74%, N 26%"}, {"frequency_cm-1": 657, "symmetry": "A′", "area_percent_of_strongest": 5, "kinetic_energy_and_motion": "Si 72%, N 28%"}, {"frequency_cm-1": 660, "symmetry": "A″", "area_percent_of_strongest": "<1", "kinetic_energy_and_motion": "Si 60%, N 40%"}, {"frequency_cm-1": 674, "symmetry": "A′", "area_percent_of_strongest": 2, "kinetic_energy_and_motion": "Si 68%, N 31%"}, {"frequency_cm-1": 684, "symmetry": "A″", "area_percent_of_strongest": "<1", "kinetic_energy_and_motion": "Si 87%"}, {"frequency_cm-1": 695, "symmetry": "A′", "area_percent_of_strongest": "<1", "kinetic_energy_and_motion": "Si 82%, N 18%"}, {"frequency_cm-1": 705, "symmetry": "A″", "area_percent_of_strongest": "<1", "kinetic_energy_and_motion": "Si 83%, N 17%"}, {"frequency_cm-1": 716, "symmetry": "A″", "area_percent_of_strongest": 1, "kinetic_energy_and_motion": "Si 70%, N 30%"}, {"frequency_cm-1": 720, "symmetry": "A′", "area_percent_of_strongest": 7, "kinetic_energy_and_motion": "Si 74%, N 25%"}, {"frequency_cm-1": 729, "symmetry": "A″", "area_percent_of_strongest": 4, "kinetic_energy_and_motion": "N 75%, Si 25%; stretches Si–N"}, {"frequency_cm-1": 740, "symmetry": "A′", "area_percent_of_strongest": 5, "kinetic_energy_and_motion": "N 54%, Si 46%; stretches Si–N"}, {"frequency_cm-1": 750, "symmetry": "A′", "area_percent_of_strongest": 9, "kinetic_energy_and_motion": "Si 74%, N 26%"}, {"frequency_cm-1": 763, "symmetry": "A″", "area_percent_of_strongest": 1, "kinetic_energy_and_motion": "Si 78%, N 22%"}, {"frequency_cm-1": 783, "symmetry": "A′", "area_percent_of_strongest": 3, "kinetic_energy_and_motion": "N 64%, Si 36%; stretches Si–N"}, {"frequency_cm-1": 823, "symmetry": "A″", "area_percent_of_strongest": "<1", "kinetic_energy_and_motion": "N 65%, Si 35%; stretches Si–N"}, {"frequency_cm-1": 830, "symmetry": "A′", "area_percent_of_strongest": 2, "kinetic_energy_and_motion": "N 74%, Si 26%; stretches Si–N"}, {"frequency_cm-1": 841, "symmetry": "A″", "area_percent_of_strongest": "<1", "kinetic_energy_and_motion": "N 81%, Si 19%; stretches Si–N"}, {"frequency_cm-1": 856, "symmetry": "A′", "area_percent_of_strongest": 2, "kinetic_energy_and_motion": "N 77%, Si 23%; stretches Si–N"}, {"frequency_cm-1": 857, "symmetry": "A″", "area_percent_of_strongest": 4, "kinetic_energy_and_motion": "N 79%, Si 21%; stretches Si–N"}, {"frequency_cm-1": 868, "symmetry": "A″", "area_percent_of_strongest": 1, "kinetic_energy_and_motion": "N 75%, Si 25%; stretches Si–N"}, {"frequency_cm-1": 870, "symmetry": "A′", "area_percent_of_strongest": 3, "kinetic_energy_and_motion": "N 77%, Si 23%; stretches Si–N"}, {"frequency_cm-1": 881, "symmetry": "A″", "area_percent_of_strongest": "<1", "kinetic_energy_and_motion": "N 76%, Si 24%; stretches Si–N"}, {"frequency_cm-1": 883, "symmetry": "A′", "area_percent_of_strongest": 1, "kinetic_energy_and_motion": "N 81%, Si 19%; stretches Si–N"}, {"frequency_cm-1": 894, "symmetry": "A′", "area_percent_of_strongest": 1, "kinetic_energy_and_motion": "N 77%, Si 23%; stretches Si–N"}, {"frequency_cm-1": 902, "symmetry": "A′", "area_percent_of_strongest": "<1", "kinetic_energy_and_motion": "N 84%, Si 16%; stretches Si–N"}, {"frequency_cm-1": 908, "symmetry": "A″", "area_percent_of_strongest": "<1", "kinetic_energy_and_motion": "N 76%, Si 23%; stretches Si–N"}, {"frequency_cm-1": 919, "symmetry": "A′", "area_percent_of_strongest": 1, "kinetic_energy_and_motion": "N 81%, Si 19%; stretches Si–N"}, {"frequency_cm-1": 923, "symmetry": "A″", "area_percent_of_strongest": 2, "kinetic_energy_and_motion": "N 84%, Si 16%; stretches Si–N"}, {"frequency_cm-1": 934, "symmetry": "A′", "area_percent_of_strongest": "<1", "kinetic_energy_and_motion": "N 83%, Si 17%; stretches Si–N"}, {"frequency_cm-1": 945, "symmetry": "A″", "area_percent_of_strongest": "<1", "kinetic_energy_and_motion": "N 80%, Si 20%; stretches Si–N"}, {"frequency_cm-1": 955, "symmetry": "A″", "area_percent_of_strongest": "<1", "kinetic_energy_and_motion": "N 79%, Si 21%; stretches Si–N"}, {"frequency_cm-1": 958, "symmetry": "A′", "area_percent_of_strongest": 2, "kinetic_energy_and_motion": "N 82%, Si 18%; stretches Si–N"}, {"frequency_cm-1": 965, "symmetry": "A′", "area_percent_of_strongest": 2, "kinetic_energy_and_motion": "N 79%, Si 21%; stretches Si–N"}, {"frequency_cm-1": 972, "symmetry": "A″", "area_percent_of_strongest": "<1", "kinetic_energy_and_motion": "N 81%, Si 19%; stretches Si–N"}, {"frequency_cm-1": 981, "symmetry": "A″", "area_percent_of_strongest": "<1", "kinetic_energy_and_motion": "N 85%; stretches Si–N"}, {"frequency_cm-1": 987, "symmetry": "A′", "area_percent_of_strongest": 2, "kinetic_energy_and_motion": "N 82%, Si 18%; stretches Si–N"}, {"frequency_cm-1": 1019, "symmetry": "A′", "area_percent_of_strongest": 2, "kinetic_energy_and_motion": "N 87%; stretches Si–N"}, {"frequency_cm-1": 1020, "symmetry": "A″", "area_percent_of_strongest": "<1", "kinetic_energy_and_motion": "N 76%, Si 23%; stretches Si–N"}, {"frequency_cm-1": 1045, "symmetry": "A″", "area_percent_of_strongest": 1, "kinetic_energy_and_motion": "N 74%, Si 26%; stretches Si–N"}, {"frequency_cm-1": 1062, "symmetry": "A′", "area_percent_of_strongest": "<1", "kinetic_energy_and_motion": "N 86%; stretches Si–N"}, {"frequency_cm-1": 1087, "symmetry": "A′", "area_percent_of_strongest": 4, "kinetic_energy_and_motion": "N 85%; stretches Si–N"}, {"frequency_cm-1": 1087, "symmetry": "A″", "area_percent_of_strongest": 2, "kinetic_energy_and_motion": "N 82%, Si 18%; stretches Si–N"}, {"frequency_cm-1": 1091, "symmetry": "A″", "area_percent_of_strongest": 1, "kinetic_energy_and_motion": "N 87%; stretches Si–N"}, {"frequency_cm-1": 1113, "symmetry": "A′", "area_percent_of_strongest": "<1", "kinetic_energy_and_motion": "N 85%, Si 15%; stretches Si–N"}, {"frequency_cm-1": 1136, "symmetry": "A″", "area_percent_of_strongest": 1, "kinetic_energy_and_motion": "N 82%, Si 18%; stretches Si–N"}, {"frequency_cm-1": 1147, "symmetry": "A″", "area_percent_of_strongest": "<1", "kinetic_energy_and_motion": "N 81%, Si 19%; stretches Si–N"}, {"frequency_cm-1": 1173, "symmetry": "A′", "area_percent_of_strongest": 6, "kinetic_energy_and_motion": "N 80%, Si 20%; stretches Si–N"}], "optical_modes_by_where_symmetry_allows_them": {"Raman and infrared": "52A′ + 53A″"}, "mean_electronic_permittivity": 3.87}, "structure": {"cell": {"a": 6.811, "b": 6.754, "c": 9.602, "beta": 105.55}, "sites": [["Ca", "2a", -0.0026, 0.0087, -0.0032], ["Si", "2a", 0.0594, 0.3735, 0.3113], ["Si", "2a", 0.246, 0.369, 0.63], ["Si", "2a", 0.3701, 0.0238, 0.2949], ["Si", "2a", 0.4254, 0.371, 0.9337], ["Si", "2a", 0.5564, 0.0251, 0.6047], ["Si", "2a", 0.6133, 0.3791, 0.238], ["Si", "2a", 0.7995, 0.3963, 0.5471], ["N", "2a", 0.0244, 0.3765, 0.4896], ["N", "2a", 0.1563, 0.1502, 0.288], ["N", "2a", 0.2079, 0.4214, 0.7975], ["N", "2a", 0.3408, 0.1339, 0.6449], ["N", "2a", 0.413, 0.4613, 0.098], ["N", "2a", 0.4565, 0.1182, 0.95], ["N", "2a", 0.5868, 0.1298, 0.2555], ["N", "2a", 0.6231, 0.4979, 0.397], ["N", "2a", 0.7522, 0.1641, 0.5928], ["N", "2a", 0.8312, 0.4229, 0.1831]], "relaxed_in": "r²SCAN", "starting_structure": "a calculated one from the Materials Project"}, "ground_state": {"method": "r²SCAN", "program": "dft", "energy_above_hull_meV_per_atom": 54, "magnetic_order": "none"}, "notes_on_the_results": {"notes": ["The line at 221 cm⁻¹ is 80% as strong as the strongest, so a small error could make them change places.", "In the vibration at 161 cm⁻¹, with the largest move of an atom taken as 0.1 Å, the first-order changes of length include −0.02 to +0.08 Å for Ca–N (2.41 to 2.88 Å long, and changing most at 2.61).", "For the three strongest lines, the sites with at least 15% of the kinetic energy are: Ca (77%) in the A′ line at 161 cm⁻¹; N2 (17%) and Si3 (15%) in the A′ line at 221 cm⁻¹; Ca (85%) in the A′ line at 58 cm⁻¹. An element's sites are numbered in the structure's order.", "Polar modes are given at their transverse frequencies, with only the Raman area that is scattered within about 15 cm⁻¹ of those. Their longitudinal and oblique waves scatter at other frequencies, up to 1208 cm⁻¹, and are left out of the lines, the total and the shares."]}, "run_times": {"this_property": ["r²SCAN DFPT Γ-point phonons, permittivity and Born charges with their ground state (36 atoms, 24 k-points, further k-points of its own for the field's response): 7 s on one H100 GPU.", "r²SCAN DFPT Raman tensors and χ⁽²⁾ with their ground state (36 atoms, 18 k-points, further k-points of its own for the field's response): 2.8 min on 16 vCPUs (Intel Xeon).", "Together these used 45 vCPU-minutes and 7 s of an H100."]}}